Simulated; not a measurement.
{"formula": "K3La2HoTe6", "space_group": "C2/m", "property": "refractive index and optical absorption", "method": {"name": "r²SCAN+rVV10 by independent particles, moved to HSE06's gap, without excitons, local fields, phonons or spin–orbit coupling", "program": "our DFT code", "known_error": "We have no test with 4f electrons held in the core, and in our tests on 54 other crystals with direct gaps over 1.2 eV, it missed the refractive index measured below the gap by 3% on average."}, "notes": ["If p, d or f levels of Te form a band edge, spin–orbit coupling mixes them, which can brighten a weak or forbidden transition, though not one that parity forbids, and can shrink the spread between polarisations. The 4f electrons of Ho are held in the core, so every transition from or to them is missing, and the real crystal can absorb light below these onsets. r²SCAN+rVV10 misplaces the f levels of La, so the transitions from or to them are unreliable.", "The onsets share the error of HSE06's gap. In our tests on six semiconductors with 4f electrons in the core, HSE06's gap was narrower than the measured one, mostly an edge of absorption, by 0.35 eV on average and by up to 0.6.", "Coordinates of k are in the reciprocal axes of the conventional cell.", "The remaining notes are on the crystal's structure and ground state.", "Ho is calculated as trivalent, with its 4f electrons held in the core, so their moment and levels are left out. Its PAW file is pslibrary's, regenerated with an added f projector that was set by agreement with VASP.", "The gap in r²SCAN+rVV10 is typically 20 to 30% too narrow, by our tests.", "With spin–orbit coupling a gap in r²SCAN+rVV10 is usually too narrow, so it needn't be nearer the real one than the gap without.", "The ground state's values with spin–orbit coupling are our DFT code's without it, plus the changes that VASP finds in r²SCAN, since our DFT code can't add it with our PAW files that hold 4f electrons in the core."], "caution": "Some of these results are doubtful; see the notes after them.", "values": {"refractive_index_at_long_wavelengths": 2.46, "electronic_permittivity": 6.03, "refractive_index_at_589_nm": 2.74, "refractive_index_at_589_nm_by_polarisation": {"perpendicular to the ab plane": 2.55, "along b": 2.83, "along a": 2.83}, "birefringence_at_long_wavelengths": 0.164, "birefringence_at_589_nm": 0.28, "abbe_number": null, "onset_of_direct_absorption_at_1_per_μm_eV": 2.77, "onset_above_band_gap_eV": 0.66, "onset_of_direct_absorption_at_10_per_μm_eV": 2.9, "direct_absorption_at_589_nm_per_μm": 0, "efficiency_of_an_ideal_solar_cell_0.5_μm_thick_by_direct_absorption_percent": 5.8}, "structure": {"cell": {"a": 7.972, "b": 13.81, "c": 8.513, "beta": 108.23}, "sites": [["K", "2a", 0, 0, 0], ["K", "4g", 0, 0.3297, 0], ["La", "4h", 0, 0.1662, 0.5], ["Ho", "2d", 0, 0.5, 0.5], ["Te", "4i", 0.2522, 0, 0.7177], ["Te", "8j", 0.2325, 0.3395, 0.7166]], "relaxed_in": "r²SCAN+rVV10", "starting_structure": "a calculated one from the Alexandria database"}, "ground_state": {"method": "r²SCAN+rVV10", "program": "our DFT code", "energy_above_hull_meV_per_atom": 6, "magnetic_order_without_4f_moments": "none"}, "notes_on_the_results": {"notes": ["Every transition is moved up by 0.36 eV, which makes the least direct gap 2.58 eV, as in HSE06. The band gap in HSE06 is 2.12 eV, and without phonons nothing is absorbed between the two.", "The transition across r²SCAN+rVV10's least direct gap, at a point near k = (0, 0.83, 0), is forbidden or nearly so: its Kane energy 2|p|²/m is under 0.01 eV. The first transition at that point whose mean Kane energy is 1 eV or more lies 0.36 eV higher.", "Some polarisation reaches 1 per μm at 2.76 eV, and at 2.85 eV all of them do, a spread of 0.09 eV. The first polarisation lies at 10° from a and the last nearly perpendicular to the ab plane, 77° apart.", "Up to 10 eV, the mean ε₂, smoothed by 0.1 eV, has peaks of 9.6 at 3.2 eV and 8.7 at 5.5 eV.", "The mean index rises by 0.3516 from 656 to 486 nm, for an Abbe number of 5.0, which doesn't count, since the crystal absorbs at or near those wavelengths.", "Sunlight (AM1.5G) offers 12.2 mA/cm² above the band gap of 2.12 eV, of which a film 500 nm thick on a mirror, with no reflection at its front, absorbs 3.5 by direct transitions. With only the radiative loss of a perfect absorber with that gap, a film's efficiency would be 5.8%. With so indirect a gap a real film also absorbs with a phonon's help, as silicon does, and could be far more efficient.", "Spin–orbit coupling, which is left out, narrows the least direct gap by an estimated 0.13 eV, and may move the onsets by as much.", "The remaining notes are on the crystal's structure and ground state.", "The ground state's band edges weren't searched for again with spin–orbit coupling, so its gap with that may be too wide."]}, "run_times": {"this_property": ["Our DFT code, HSE06 single point with band energies (12 atoms, 3×3×3 k-mesh, bands at 8 k-points): 3.1 min on 16 vCPUs (AMD EPYC).", "Our DFT code, r²SCAN+rVV10 single point with independent-particle optics (12 atoms, 36 k-points, 183 bands, k·p interpolation between the k-points): 3.6 min on 4 vCPUs (Intel Xeon).", "Our DFT code, r²SCAN+rVV10 single point with independent-particle optics (12 atoms, 36 k-points, 1 k-point for the optics, 55 empty bands): 77 s on 4 vCPUs (Intel Xeon).", "Together these used 70 vCPU-minutes."]}}